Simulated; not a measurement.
{"formula": "ZnFe2O4", "space_group": "Fd-3m", "property": "the electronic and static permittivities, Born charges and optical vibrations at Γ", "method": {"name": "a repeat of the dielectric response, starting from the crystal as relaxed in r²SCAN+U (U = 2.5 eV on Fe)", "program": "VASP 6.6.1", "the_first_calculation_was_run_in": "PBEsol+U", "as_run": ["The electronic permittivity wasn't repeated. One of the repeat's runs stopped before its end. The ions' part of the permittivity wasn't repeated. The Born charges aren't repeated from Berry phases in a magnet."], "the_first_calculation_in_general": "Perturbation theory gives the electronic permittivity and Born charges, without dispersion corrections. Where it can't take the ground state's functional, the crystal is relaxed in another. Harmonic vibrations give the ions' part. Against measurements, r²SCAN's electronic permittivity was typically 5% off (HSE06's 2%), at worst 31% high or 66% low, and the top frequency 3%. Across 120 crystals, r²SCAN's static permittivity was typically 4% off below 20, and 21% above. Our DFT code gives the electrons' response and force constants. A repeat uses VASP. Our own scripts take slopes where VASP gives only forces or Berry phases, impose symmetry and sum rules, find the modes, and apply Gonze and Lee's formulas."}, "caution": "Some of these results are doubtful; see the notes after them.", "values": {"lowest_optical_vibration_at_Γ_in_cm⁻¹": 121, "highest_vibration_at_Γ_without_the_longitudinal_shift_in_cm⁻¹": 644}, "structure": {"origin_choice": 2, "cell": {"a": 8.449}, "sites": [["Zn", "8a", 0.125, 0.125, 0.125], ["Fe", "16d", 0.5, 0.5, 0.5], ["O", "32e", 0.26, 0.26, 0.26]], "relaxed_in": "r²SCAN+U (U = 2.5 eV on Fe)", "starting_structure": "a measured one from the Crystallography Open Database"}, "notes_on_the_results": {"notes": ["The electronic permittivity wasn't repeated. One of the repeat's runs stopped before its end. The ions' part of the permittivity wasn't repeated. The Born charges aren't repeated from Berry phases in a magnet.", "The Born charges weren't repeated either, so only the lowest and highest transverse frequencies count as repeated.", "VASP calculated the vibrations at Γ from displacements in PBEsol+U, for the crystal as our DFT code relaxed it, in its magnetic order and averaged over that order's domains.", "Optical vibrations at Γ in cm⁻¹, each with the element that has the largest share of its kinetic energy: 121 (×3, 92% Fe), 162 (×3, 52% Zn), 171 (×3, 94% Zn), 209 (×2, 99% Fe), 309 (×3, 54% Fe), 315 (×3, 100% O), 341 (×2, 100% O), 344 (×3, 48% Fe), 357 (×3, 92% O), 401 (95% Fe), 436 (×3, 95% O), 467 (×2, 99% O), 513 (×3, 84% O), 553 (×3, 99% O), 624 (95% O), 644 (100% O). In a polar crystal these are the transverse frequencies."]}, "run_times": {"this_calculation": ["VASP, PBEsol+U DFPT permittivity and Born charges with their ground state, unfinished (28 atoms, 256 k-points, spin-polarised): 54 min on 32 vCPUs (AMD EPYC).", "VASP, PBEsol+U forces in one displaced cell for Γ phonons, 16 runs (28 atoms, 72 k-points, spin-polarised): 7.8 to 26 min each on 16 vCPUs, summing to 3.9 h.", "Together these used 91 vCPU-hours."]}}